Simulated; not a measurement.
{"material": "amorphous Ga₀.₉Sr₀.₁O₁.₄₅ on GaN", "family": "amorphous insulators on GaN and silicon carbide", "design": {"channel": "GaN", "host": "Ga", "guest": "Sr", "share": 0.1, "nitrogen": 0}, "what": "one cell of amorphous Ga₀.₉Sr₀.₁O₁.₄₅", "formula": "Ga44Sr5O71", "method": "Quenched from the melt with the learned potential PET-MAD, which also gave the vibrations, and relaxed with its cell in r²SCAN (our DFT code). The gap with vibrations is from one snapshot, so its difference from the gap at rest is noisy. A gap is at Γ. It passes over one filled level for every 20 anions, and up to as many empty ones that are spread over fewer than ten atoms. The optical permittivity is from r²SCAN in VASP.", "check_against_measurements": {"summary": "Barriers for holes were compared with 18 photoemission values from three groups, mostly of simple oxides on GaN. A change of insulator within one group's values was 0.63 eV off, against 1.03 eV for predicting no change, but among the metal oxides alone it was hardly better than predicting no change. Barriers for electrons failed the same check (1.6 eV off, no better than no change), and oxynitrides, the interface's own dipole and the other properties are unchecked.", "properties": {"barrier for holes": {"bar": "missed, with an error in a change of 0.63 eV, where 0.5 was allowed and predicting no change gives 1.03", "least_change_taken_as_resolved": "0.65 eV"}}, "failed": {"barrier for electrons": "an error in a change of 1.63 eV, against a bar of 0.50 and 1.60 for predicting no change"}}, "known_limit": "Against 12 measured cases on GaN and SiC, ten of this method's conduction edges were within about 0.8 eV, as often high as low. MgO's was about 3 eV too low, and that of an oxide of Al and Ti 1.5 eV too high. So a change in the barrier for electrons between insulators was no better than predicting none.", "caveats": ["By our own rule, a cell is partly crystallised if its cations' strongest Bragg peak is over half a perfect crystal's. Glassy ones have 0.15 to 0.4 of it, and some lie between.", "The hybrid's gaps of these glasses can miss those of real films by about 2 eV either way. Silica's is 9.9 eV against a measured 8.9 (Afanas'ev and Stesmans, 2000), and MgO's barriers on GaN are 2.3 eV for holes and 0.1 for electrons, against a measured 1.2 and 2.8 (Supardan and colleagues, 2019)."], "quench_ps": 15.0, "partly_crystallised": false, "density_g_cm3": 4.819, "optical_permittivity_zz": 3.282, "gap_ev": {"r2scan": 2.811, "hse06": 3.949, "dielectric_dependent_pbe0": 5.226, "dielectric_dependent_pbe0_with_vibrations": 4.773}, "cations": {"Ga": {"anions_around": 4.318, "median_bond_angstrom": 1.873}, "Sr": {"anions_around": 7.4, "median_bond_angstrom": 2.638}}, "largest_force_left_ev_angstrom": 0.037, "structure_from_learned_potential": {"lattice_angstrom": [[11.714, 0.0, 0.0], [0.0, 11.714, 0.0], [0.0, 0.0, 11.714]], "sites_fractional": [["Sr", 0.9897, 0.9874, 0.2991], ["Ga", 0.6736, 0.1074, 0.2787], ["Ga", 0.2754, 0.9791, 0.0703], ["Ga", 0.2923, 0.8451, 0.3435], ["Ga", 0.0769, 0.7339, 0.7682], ["O", 0.758, 0.079, 0.9434], ["O", 0.8881, 0.4135, 0.7022], ["O", 0.7453, 0.6567, 0.1812], ["O", 0.0147, 0.4535, 0.9327], ["Ga", 0.4068, 0.9038, 0.8178], ["O", 0.106, 0.5789, 0.7727], ["Ga", 0.1343, 0.5679, 0.9542], ["O", 0.2401, 0.2892, 0.4993], ["O", 0.3945, 0.6401, 0.0822], ["Ga", 0.9048, 0.316, 0.5723], ["Ga", 0.282, 0.3671, 0.2142], ["O", 0.6221, 0.69, 0.93], ["Ga", 0.4212, 0.4948, 0.0125], ["O", 0.3621, 0.1063, 0.0606], ["Ga", 0.6952, 0.839, 0.4218], ["O", 0.4079, 0.7598, 0.8655], ["O", 0.1551, 0.8624, 0.4336], ["O", 0.0499, 0.1972, 0.3151], ["O", 0.5506, 0.2214, 0.6702], ["O", 0.9848, 0.4113, 0.4743], ["O", 0.272, 0.5007, 0.9318], ["Ga", 0.1446, 0.7096, 0.5045], ["O", 0.1273, 0.3335, 0.7387], ["Ga", 0.4409, 0.2043, 0.1475], ["O", 0.3673, 0.3965, 0.6949], ["O", 0.9536, 0.4013, 0.165], ["O", 0.2787, 0.8477, 0.1684], ["Ga", 0.9257, 0.5564, 0.4497], ["O", 0.2111, 0.5723, 0.5153], ["O", 0.5427, 0.7319, 0.6744], ["O", 0.7475, 0.8204, 0.5725], ["O", 0.5916, 0.1889, 0.176], ["O", 0.0992, 0.7315, 0.929], ["Ga", 0.6284, 0.8729, 0.6777], ["Ga", 0.3816, 0.2542, 0.4294], ["O", 0.9892, 0.684, 0.5233], ["O", 0.5615, 0.9019, 0.5276], ["Ga", 0.4872, 0.7402, 0.9983], ["Ga", 0.2655, 0.6889, 0.157], ["Ga", 0.0969, 0.3035, 0.4212], ["Sr", 0.7288, 0.2198, 0.7905], ["Ga", 0.232, 0.9046, 0.5829], ["Ga", 0.8059, 0.1514, 0.0707], ["Ga", 0.872, 0.7199, 0.2445], ["O", 0.5693, 0.4904, 0.0902], ["O", 0.3358, 0.9632, 0.687], ["O", 0.1692, 0.3186, 0.1129], ["O", 0.5737, 0.7467, 0.3619], ["Ga", 0.4421, 0.1004, 0.6718], ["O", 0.3466, 0.8167, 0.4998], ["O", 0.1531, 0.419, 0.3147], ["Ga", 0.5929, 0.6149, 0.7832], ["Ga", 0.6111, 0.2574, 0.5255], ["O", 0.7352, 0.8746, 0.7992], ["O", 0.182, 0.7691, 0.6568], ["O", 0.8416, 0.8061, 0.3719], ["O", 0.9621, 0.9415, 0.9351], ["Ga", 0.9821, 0.8035, 0.0121], ["Ga", 0.6471, 0.3942, 0.9998], ["O", 0.4068, 0.1118, 0.5103], ["Ga", 0.0491, 0.0646, 0.9913], ["Ga", 0.507, 0.0152, 0.4334], ["O", 0.9461, 0.9602, 0.5085], ["O", 0.4826, 0.5218, 0.8575], ["O", 0.5108, 0.341, 0.4434], ["O", 0.5735, 0.3123, 0.8886], ["Sr", 0.5781, 0.5229, 0.3177], ["O", 0.9428, 0.7957, 0.72], ["Ga", 0.4861, 0.7423, 0.5157], ["O", 0.7518, 0.6193, 0.7426], ["Ga", 0.5062, 0.3787, 0.7613], ["Ga", 0.8909, 0.4127, 0.0218], ["O", 0.1189, 0.1327, 0.8749], ["Sr", 0.321, 0.5946, 0.7249], ["Sr", 0.2522, 0.2847, 0.9307], ["O", 0.5295, 0.8514, 0.0947], ["O", 0.7769, 0.5438, 0.49], ["Ga", 0.8195, 0.7417, 0.8031], ["O", 0.964, 0.6005, 0.3031], ["Ga", 0.8369, 0.9869, 0.8472], ["Ga", 0.2523, 0.3009, 0.6572], ["O", 0.4185, 0.9448, 0.3183], ["Ga", 0.2157, 0.0518, 0.7855], ["O", 0.6082, 0.4741, 0.6862], ["Ga", 0.7347, 0.6418, 0.0285], ["O", 0.2838, 0.9599, 0.9044], ["O", 0.965, 0.1799, 0.0592], ["O", 0.1263, 0.0084, 0.1113], ["O", 0.39, 0.3485, 0.0829], ["Ga", 0.5334, 0.8554, 0.2441], ["O", 0.7495, 0.3106, 0.5751], ["O", 0.0068, 0.2045, 0.549], ["Ga", 0.0602, 0.5051, 0.2228], ["O", 0.5338, 0.9876, 0.7561], ["O", 0.3469, 0.231, 0.2793], ["O", 0.8763, 0.0808, 0.7281], ["O", 0.8581, 0.7211, 0.9551], ["Ga", 0.986, 0.0629, 0.6176], ["O", 0.7767, 0.299, 0.02], ["O", 0.372, 0.4759, 0.2863], ["Ga", 0.0413, 0.2593, 0.1741], ["O", 0.3147, 0.1743, 0.7401], ["O", 0.1298, 0.009, 0.6567], ["Ga", 0.9028, 0.8173, 0.5489], ["O", 0.6435, 0.9513, 0.3108], ["O", 0.7711, 0.5007, 0.9692], ["O", 0.815, 0.1031, 0.2183], ["Ga", 0.7542, 0.4952, 0.6363], ["O", 0.4531, 0.5933, 0.486], ["Ga", 0.0272, 0.4431, 0.7713], ["Ga", 0.321, 0.5602, 0.406], ["O", 0.1392, 0.5966, 0.1178], ["O", 0.9679, 0.8127, 0.164], ["O", 0.271, 0.6877, 0.3149], ["O", 0.6271, 0.1284, 0.4307]]}, "structure_after_r2scan": {"lattice_angstrom": [[11.929, -0.065, -0.134], [-0.065, 11.826, 0.248], [-0.134, 0.248, 11.344]], "sites_fractional": [["Sr", 0.9951, 0.9902, 0.2953], ["Ga", 0.6711, 0.1084, 0.275], ["Ga", 0.2799, 0.9804, 0.0697], ["Ga", 0.2932, 0.8449, 0.3377], ["Ga", 0.075, 0.7344, 0.7631], ["O", 0.7621, 0.075, 0.9466], ["O", 0.8891, 0.41, 0.7034], ["O", 0.7414, 0.6627, 0.1861], ["O", 0.0128, 0.4548, 0.9318], ["Ga", 0.4033, 0.9002, 0.8172], ["O", 0.1032, 0.581, 0.7698], ["Ga", 0.135, 0.5662, 0.9522], ["O", 0.242, 0.2891, 0.5], ["O", 0.4013, 0.6358, 0.0897], ["Ga", 0.9007, 0.3132, 0.5703], ["Ga", 0.278, 0.3684, 0.2152], ["O", 0.6202, 0.6884, 0.9314], ["Ga", 0.4237, 0.4949, 0.0142], ["O", 0.3593, 0.1119, 0.0595], ["Ga", 0.6914, 0.8412, 0.4171], ["O", 0.4019, 0.7547, 0.8622], ["O", 0.157, 0.8647, 0.4249], ["O", 0.0539, 0.1949, 0.319], ["O", 0.55, 0.22, 0.6733], ["O", 0.9831, 0.4107, 0.473], ["O", 0.2728, 0.5064, 0.9319], ["Ga", 0.1427, 0.71, 0.5], ["O", 0.1351, 0.3422, 0.74], ["Ga", 0.4376, 0.2086, 0.1485], ["O", 0.371, 0.3963, 0.6978], ["O", 0.9557, 0.3986, 0.1667], ["O", 0.2868, 0.8425, 0.1631], ["Ga", 0.9281, 0.556, 0.4519], ["O", 0.2056, 0.5723, 0.52], ["O", 0.5474, 0.7306, 0.6751], ["O", 0.7466, 0.8242, 0.5722], ["O", 0.5875, 0.1966, 0.1727], ["O", 0.0975, 0.731, 0.9277], ["Ga", 0.6267, 0.8735, 0.6781], ["Ga", 0.3817, 0.2588, 0.4317], ["O", 0.9897, 0.6863, 0.5192], ["O", 0.5598, 0.9031, 0.525], ["Ga", 0.4881, 0.7374, 0.9969], ["Ga", 0.2704, 0.6838, 0.1554], ["Ga", 0.0947, 0.3003, 0.4277], ["Sr", 0.7299, 0.2237, 0.7933], ["Ga", 0.2292, 0.9063, 0.578], ["Ga", 0.8148, 0.1502, 0.071], ["Ga", 0.8705, 0.7225, 0.2453], ["O", 0.5697, 0.481, 0.0988], ["O", 0.3323, 0.9659, 0.6833], ["O", 0.1681, 0.3209, 0.1094], ["O", 0.5672, 0.7509, 0.3608], ["Ga", 0.4416, 0.1013, 0.6761], ["O", 0.3473, 0.8201, 0.4986], ["O", 0.1513, 0.4164, 0.317], ["Ga", 0.5963, 0.6111, 0.7838], ["Ga", 0.6118, 0.2515, 0.5233], ["O", 0.7372, 0.8755, 0.8004], ["O", 0.1812, 0.7699, 0.6534], ["O", 0.837, 0.8059, 0.3721], ["O", 0.9646, 0.9416, 0.9343], ["Ga", 0.9855, 0.8005, 0.011], ["Ga", 0.6481, 0.3868, 0.012], ["O", 0.4064, 0.1141, 0.5106], ["Ga", 0.0531, 0.0615, 0.9915], ["Ga", 0.4982, 0.0182, 0.4335], ["O", 0.9462, 0.9619, 0.5041], ["O", 0.4844, 0.5195, 0.8568], ["O", 0.5122, 0.3412, 0.4425], ["O", 0.5765, 0.3093, 0.8957], ["Sr", 0.5698, 0.5257, 0.3202], ["O", 0.9421, 0.7958, 0.7145], ["Ga", 0.4834, 0.744, 0.5149], ["O", 0.7539, 0.6201, 0.7473], ["Ga", 0.5095, 0.3772, 0.7634], ["Ga", 0.8895, 0.4151, 0.0195], ["O", 0.1231, 0.1307, 0.8717], ["Sr", 0.3195, 0.5934, 0.7246], ["Sr", 0.2538, 0.2841, 0.9301], ["O", 0.522, 0.857, 0.0829], ["O", 0.7823, 0.5439, 0.4917], ["Ga", 0.8205, 0.7451, 0.7995], ["O", 0.9616, 0.5992, 0.2983], ["Ga", 0.8368, 0.9876, 0.848], ["Ga", 0.2558, 0.3036, 0.6597], ["O", 0.418, 0.9506, 0.3109], ["Ga", 0.2164, 0.0508, 0.7828], ["O", 0.6178, 0.4696, 0.6915], ["Ga", 0.7359, 0.6421, 0.0306], ["O", 0.2866, 0.957, 0.9051], ["O", 0.9709, 0.1717, 0.0623], ["O", 0.1347, 0.0046, 0.1151], ["O", 0.3859, 0.3518, 0.0837], ["Ga", 0.5288, 0.8639, 0.237], ["O", 0.7506, 0.2971, 0.5721], ["O", 0.0079, 0.2082, 0.5548], ["Ga", 0.0579, 0.5054, 0.2252], ["O", 0.5305, 0.9818, 0.7574], ["O", 0.3442, 0.2314, 0.28], ["O", 0.8759, 0.0836, 0.7249], ["O", 0.8603, 0.7187, 0.9571], ["Ga", 0.9848, 0.0611, 0.6164], ["O", 0.7826, 0.2968, 0.0154], ["O", 0.3647, 0.4749, 0.2931], ["Ga", 0.0438, 0.2611, 0.1734], ["O", 0.3163, 0.1732, 0.7417], ["O", 0.1278, 0.0061, 0.654], ["Ga", 0.8993, 0.8177, 0.5405], ["O", 0.6457, 0.9514, 0.2978], ["O", 0.7665, 0.5007, 0.9804], ["O", 0.8137, 0.1104, 0.2265], ["Ga", 0.7603, 0.4999, 0.6441], ["O", 0.4454, 0.5954, 0.4947], ["Ga", 0.0301, 0.4432, 0.7674], ["Ga", 0.3158, 0.5584, 0.4124], ["O", 0.1427, 0.5943, 0.1183], ["O", 0.9686, 0.8145, 0.1658], ["O", 0.267, 0.6868, 0.3178], ["O", 0.6201, 0.125, 0.4283]]}, "run_times": ["r²SCAN and HSE06 on the channel's crystal in our DFT code (4 atoms): 11 s on 16 vCPUs (Intel Xeon).", "melt, quench and vibrations of the glass with PET-MAD, 6 runs (120 atoms): 3,302 to 3,759 s each on 4 vCPUs (AMD EPYC).", "r²SCAN relaxation of the glass in our DFT code, 6 runs (120 atoms): 122 to 417 s each on 16 vCPUs (AMD EPYC, Intel Xeon).", "levels of the glass in our DFT code, once with HSE06 and twice with dielectric-dependent PBE0, 6 runs (120 atoms): 398 to 7,417 s each on 16 vCPUs (AMD EPYC, Intel Xeon).", "melt and quench of the insulator on the channel with PET-MAD, 10 runs (302 atoms): 1,007 to 2,652 s each on 16 vCPUs (AMD EPYC, Intel Xeon).", "r²SCAN relaxation of the stack in our DFT code, 10 runs (392 atoms): 296 to 719 s each on 16 vCPUs (AMD EPYC, Intel Xeon)."]}